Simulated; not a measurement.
{"formula": "RuIr2", "space_group": "Immm", "property": "Mössbauer parameters", "of": {"nucleus": "193Ir"}, "method": {"name": "r²SCAN", "program": "dft", "known_error": "These runs use's own PAW data, which differ from the ground state's."}, "notes": ["Spin–orbit coupling is left out, which can move the gradients at and beside Ir. In our tests it moved some heavy elements' by next to nothing, and Bi's in Bi₂Se₃ by over half."], "structure": {"cell": {"a": 2.701, "b": 3.823, "c": 8.114}, "sites": [["Ru", "2a", 0, 0, 0], ["Ir", "4i", 0, 0, 0.3348]], "relaxed_in": "r²SCAN", "starting_structure": "a calculated one from the Alexandria database"}, "values": {"sites": {"Ir": {"isomer_shift_mm_per_s": 0.5, "quadrupole_splitting_mm_per_s": 0.11, "Vzz_1e21_V_per_m2": 0.73, "asymmetry": 0.28, "Vzz_axis": "along b"}}}, "ground_state": {"method": "r²SCAN", "program": "dft", "energy_above_hull_meV_per_atom": 7, "magnetic_order": "none"}, "notes_on_the_results": {"notes": ["The parameters are for atoms at rest. Velocities are for the γ ray of 73 keV. The splitting has the sign of eQVzz, for the ground level's tabulated quadrupole moment Q of +751 mb (Stone, IAEA, INDC(NDS)-0833, 2021).", "At Ir, a coarser mesh of k-points changes the quadrupole splitting by 0.02 mm/s.", "By Löwdin's projections in the DFT code, Ir's d orbitals hold 7.83 electrons, and dxy + dx²−y² − (dxz + dyz)/2 − dz² is −0.01, with z along the axis of Vzz. These counts move charge from anions to cations, so they compare only between sites with like neighbours, and to about 0.03 electron. A positive imbalance makes Vzz more positive, but uneven p orbitals, which aren't counted, often outweigh it.", "The isomer shift is against Ir metal, from the density at the nucleus by a straight line that is fitted to the measured shifts of 7 sites. So few sites make the known error itself unsure, and five of them are complex ions, which we calculated in salts of our own choice."]}, "run_times": {"this_property": ["r²SCAN single point with electric field gradients (3 atoms, 24,000 k-points): 3.2 min on 4 vCPUs (Intel Xeon).", "r²SCAN single point with electric field gradients on a coarser k-mesh as a check (3 atoms, 9,000 k-points): 56 s on 4 vCPUs (Intel Xeon).", "r²SCAN single point (3 atoms, 4,608 k-points): 28 s on 4 vCPUs (Intel Xeon).", "Together these used 18 vCPU-minutes."]}}